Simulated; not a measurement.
{"formula": "CaZrO3", "space_group": "R3c", "property": "infrared spectrum", "method": {"name": "r²SCAN, from the harmonic vibrations at Γ and the Born charges", "program": "dft", "known_error": "In our tests of r²SCAN on 200 measured infrared and Raman lines of 41 crystals, half of the frequencies were within 1.6% and nine in ten within 7%, soft ones worst, but no intensity was compared with a measurement."}, "notes": ["By symmetry, the optical modes are 4A1 + 9E, seen in both Raman and infrared spectra; and 5A2, seen in neither.", "Only a few kinds of bond are examined in naming a mode's motion, so it may also stretch others.", "The lines are at their harmonic, transverse frequencies. Stability away from Γ wasn't calculated. Intensities are areas, averaged over directions and for a mole of the formula as it's written. A relative one has the largest as 100, and is null where symmetry forbids the line. Brackets give the direction of the field that is absorbed. Only the main shares of the kinetic energy are given.", "The remaining notes are on the crystal's structure and ground state.", "The gap in r²SCAN is typically 20 to 30% too narrow, by our tests."], "structure": {"cell": {"a": 5.653, "c": 14.361}, "sites": [["Ca", "6a", 0, 0, 0], ["Zr", "6a", 0, 0, 0.2253], ["O", "18b", 0.075, 0.3481, 0.2942]], "relaxed_in": "r²SCAN", "starting_structure": "a calculated one from the Open Quantum Materials Database"}, "values": {"infrared_active_lines": 13, "strongest_line_cm-1": 326, "its_intensity_km_per_mol": 1633, "total_intensity_km_per_mol": 6027, "highest_polar_longitudinal_frequency_cm-1": 724, "lines": [{"frequency_cm-1": 179, "symmetry": "A2", "relative_intensity": null, "raman_active": false, "kinetic_energy": "Ca 82%, Zr 17%"}, {"frequency_cm-1": 190, "symmetry": "E (⊥ c)", "relative_intensity": 14, "raman_active": true, "kinetic_energy": "O 77%, Ca 17%"}, {"frequency_cm-1": 201, "symmetry": "A1 (∥ c)", "relative_intensity": 17, "raman_active": true, "kinetic_energy": "Ca 74%, O 18%"}, {"frequency_cm-1": 216, "symmetry": "E (⊥ c)", "relative_intensity": 1, "raman_active": true, "kinetic_energy": "Ca 41%, Zr 39%, O 20%"}, {"frequency_cm-1": 238, "symmetry": "E (⊥ c)", "relative_intensity": 40, "raman_active": true, "kinetic_energy": "Ca 43%, O 38%, Zr 18%"}, {"frequency_cm-1": 250, "symmetry": "E (⊥ c)", "relative_intensity": 24, "raman_active": true, "kinetic_energy": "O 50%, Ca 32%, Zr 17%"}, {"frequency_cm-1": 250, "symmetry": "A1 (∥ c)", "relative_intensity": 56, "raman_active": true, "kinetic_energy": "O 57%, Zr 40%"}, {"frequency_cm-1": 292, "symmetry": "A2", "relative_intensity": null, "raman_active": false, "kinetic_energy": "Zr 56%, O 30%"}, {"frequency_cm-1": 298, "symmetry": "E (⊥ c)", "relative_intensity": 10, "raman_active": true, "kinetic_energy": "Ca 37%, O 35%, Zr 28%"}, {"frequency_cm-1": 326, "symmetry": "E (⊥ c)", "relative_intensity": 100, "raman_active": true, "kinetic_energy": "O 60%, Zr 33%"}, {"frequency_cm-1": 332, "symmetry": "A1 (∥ c)", "relative_intensity": 2, "raman_active": true, "kinetic_energy": "O 99%"}, {"frequency_cm-1": 343, "symmetry": "A2", "relative_intensity": null, "raman_active": false, "kinetic_energy": "O 70%, Zr 26%"}, {"frequency_cm-1": 425, "symmetry": "E (⊥ c)", "relative_intensity": 2, "raman_active": true, "kinetic_energy": "O 100%"}, {"frequency_cm-1": 430, "symmetry": "A2", "relative_intensity": null, "raman_active": false, "kinetic_energy": "O 99%"}, {"frequency_cm-1": 504, "symmetry": "A1 (∥ c)", "relative_intensity": 40, "raman_active": true, "kinetic_energy": "O 98%", "motion": "stretches Zr–O"}, {"frequency_cm-1": 508, "symmetry": "E (⊥ c)", "relative_intensity": 63, "raman_active": true, "kinetic_energy": "O 98%", "motion": "stretches Zr–O"}, {"frequency_cm-1": 544, "symmetry": "E (⊥ c)", "relative_intensity": 0, "raman_active": true, "kinetic_energy": "O 95%", "motion": "stretches Zr–O"}, {"frequency_cm-1": 769, "symmetry": "A2", "relative_intensity": null, "raman_active": false, "kinetic_energy": "O 100%", "motion": "stretches Zr–O"}]}, "ground_state": {"method": "r²SCAN", "program": "dft", "energy_above_hull_meV_per_atom": 12, "magnetic_order": "none"}, "notes_on_the_results": {"notes": ["The Born charges, as means over directions and each element's atoms, are 2.40 for Ca, 5.56 for Zr and −2.65 for O. A line's dipole needn't follow from the mean Born charges, since their principal values run from −4.29 to −1.70 for O.", "The remaining notes are on the crystal's structure and ground state.", "The crystal lies 12 meV per atom above another structure of this formula, a measured one (COD 1532747) in space group Pnma."]}, "run_times": {"this_property": ["r²SCAN DFPT Γ-point phonons, permittivity and Born charges with their ground state (10 atoms, 4×4×4 k-mesh, further k-points of its own for the field's response): 15 s on 16 vCPUs (AMD EPYC)."]}}